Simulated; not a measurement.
{"formula": "Ca8Sb4H2O", "space_group": "I4/mmm", "property": "effective masses", "method": {"name": "r²SCAN without spin–orbit coupling or phonons, as the bare bands' conductivity masses, averaged over each edge's carriers at 300 K", "program": "The DFT code and BoltzTraP2 26.3.1", "known_error": "In our tests against HSE06 with spin–orbit coupling, r²SCAN's mean masses were 8% off for the electrons of 12 semiconductors and 13% off for the holes of nine, which were mostly too light."}, "notes": ["A carrier's mass is the harmonic mean over directions.", "The distance to the next band is the least at one k-point, among the states within 0.1 eV of the edge.", "Spin–orbit coupling on its heavy atoms can change the masses markedly.", "Coordinates of k are in the reciprocal axes of the conventional cell.", "The remaining notes are on the crystal's structure and ground state.", "With spin–orbit coupling a gap in r²SCAN is usually too narrow, so it needn't be nearer the real one than the gap without."], "caution": "The crystal's structure or ground state is in some doubt; see the notes after the results.", "values": {"electron_mass_mₑ": 0.86, "electron_masses_by_direction_mₑ": {"in the ab plane": 0.74, "along c": 1.3}, "electron_density_of_states_mass_mₑ": 1.2, "effective_density_of_conduction_states_at_300_K_per_cm3": 3.5e+19, "conduction_bottom_at": "zone-boundary point k = (0.5, 0.5, 0)", "distance_to_the_next_conduction_band_eV": 0.0, "hole_mass_mₑ": 0.49, "hole_masses_by_direction_mₑ": {"in the ab plane": 1.1, "along c": 0.23}, "hole_density_of_states_mass_mₑ": 0.72, "effective_density_of_valence_states_at_300_K_per_cm3": 1.5e+19, "valence_top_at": "zone-boundary point k = (0, 0, 1)", "distance_to_the_next_valence_band_eV": 0.11}, "structure": {"cell": {"a": 4.64, "c": 33.672}, "sites": [["Ca", "4c", 0, 0.5, 0], ["Ca", "4d", 0, 0.5, 0.25], ["Ca", "4e", 0, 0, 0.0818], ["Ca", "4e", 0, 0, 0.339], ["Sb", "4e", 0, 0, 0.1785], ["Sb", "4e", 0, 0, 0.4325], ["O", "2a", 0, 0, 0], ["H", "4e", 0, 0, 0.2716]], "relaxed_in": "r²SCAN", "starting_structure": "a calculated one, made by putting other elements into a structure from the Materials Project or the Crystallography Open Database and relaxing it with the learned potential PET-OMat"}, "ground_state": {"method": "r²SCAN", "program": "dft", "energy_above_hull_meV_per_atom": 14, "magnetic_order": "none"}, "notes_on_the_results": {"notes": ["The remaining notes are on the crystal's structure and ground state.", "Without spin–orbit coupling, a narrow gap in r²SCAN of a compound of Sb, Te, Hg or Tl can be too wide as well as too narrow."]}, "run_times": {"this_property": ["r²SCAN single point with band energies, 2 runs (15 atoms, 25 k-points): 29 s (bands at 30 k-points) and 32 s (bands at 35 k-points) on 4 vCPUs (Intel Xeon).", "r²SCAN single point with band energies, 4 runs (15 atoms, 25 k-points): from 15 s to 27 s (both of those: bands at 320 k-points) on 16 vCPUs, summing to 86 s.", "BoltzTraP2, band interpolation and Boltzmann transport (15 atoms, 7 bands, 250 irreducible k-points): 17 s on 4 vCPUs (AMD EPYC).", "Together these used 28 vCPU-minutes."]}}